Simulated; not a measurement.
{"formula": "K3BiAs6Se12", "space_group": "P-3", "property": "infrared spectrum", "method": {"name": "r²SCAN+rVV10, from the harmonic vibrations at Γ and the Born charges, with the response to a field in r²SCAN", "program": "dft", "known_error": "In our tests of r²SCAN on 200 measured infrared and Raman lines of 41 crystals, half of the frequencies were within 1.6% and nine in ten within 7%, soft ones worst, but no intensity was compared with a measurement."}, "notes": ["By symmetry, the optical modes are 10Ag + 10Eg, seen in Raman spectra alone; and 11Au + 11Eu, seen in infrared spectra alone.", "Only a few kinds of bond are examined in naming a mode's motion, so it may also stretch others.", "The lines are at their harmonic, transverse frequencies. Stability away from Γ wasn't calculated. Intensities are areas, averaged over directions and for a mole of the formula as it's written. A relative one has the largest as 100, and is null where symmetry forbids the line. Brackets give the direction of the field that is absorbed. Only the main shares of the kinetic energy are given.", "The values leave out spin–orbit coupling.", "The remaining notes are on the crystal's structure and ground state.", "Without spin–orbit coupling, the gap in r²SCAN+rVV10 of a compound of Pb, Bi or Po can be far wider than the real one, as it is in PbTe and Bi₂Te₃.", "With spin–orbit coupling a gap in r²SCAN+rVV10 is usually too narrow, so it needn't be nearer the real one than the gap without."], "caution": "Some of these results are doubtful; see the notes after them.", "structure": {"cell": {"a": 9.752, "c": 7.622}, "sites": [["K", "1a", 0, 0, 0], ["K", "2d", "1/3", "2/3", 0.172], ["Bi", "1b", 0, 0, 0.5], ["As", "6g", 0.156, 0.4549, 0.6313], ["Se", "6g", 0.0635, 0.7861, 0.2808], ["Se", "6g", 0.0946, 0.629, 0.8062]], "relaxed_in": "r²SCAN+rVV10", "starting_structure": "a calculated one from the Materials Project"}, "values": {"infrared_active_lines": 22, "strongest_line_cm-1": 200, "its_intensity_km_per_mol": 1091, "total_intensity_km_per_mol": 3894, "highest_polar_longitudinal_frequency_cm-1": 286, "lines": [{"frequency_cm-1": 40, "symmetry": "Ag", "relative_intensity": null, "raman_active": true, "kinetic_energy": "Se 48%, As 37%", "motion": "shifts As₃Se₆ groups"}, {"frequency_cm-1": 42, "symmetry": "Eu (⊥ c)", "relative_intensity": 0, "raman_active": false, "kinetic_energy": "Se 56%, K 21%, As 15%", "motion": "turns As₃Se₆ groups"}, {"frequency_cm-1": 44, "symmetry": "Au (∥ c)", "relative_intensity": 0, "raman_active": false, "kinetic_energy": "Se 70%, As 22%", "motion": "turns As₃Se₆ groups"}, {"frequency_cm-1": 46, "symmetry": "Eg", "relative_intensity": null, "raman_active": true, "kinetic_energy": "Se 56%, As 42%"}, {"frequency_cm-1": 50, "symmetry": "Eu (⊥ c)", "relative_intensity": 3, "raman_active": false, "kinetic_energy": "Se 63%, As 23%", "motion": "bends As₃Se₆ groups"}, {"frequency_cm-1": 51, "symmetry": "Eg", "relative_intensity": null, "raman_active": true, "kinetic_energy": "Se 78%, As 21%"}, {"frequency_cm-1": 54, "symmetry": "Au (∥ c)", "relative_intensity": 0, "raman_active": false, "kinetic_energy": "Bi 38%, Se 36%, K 16%"}, {"frequency_cm-1": 64, "symmetry": "Ag", "relative_intensity": null, "raman_active": true, "kinetic_energy": "Se 69%, As 26%", "motion": "turns As₃Se₆ groups"}, {"frequency_cm-1": 64, "symmetry": "Eu (⊥ c)", "relative_intensity": 14, "raman_active": false, "kinetic_energy": "Bi 49%, Se 39%"}, {"frequency_cm-1": 77, "symmetry": "Eg", "relative_intensity": null, "raman_active": true, "kinetic_energy": "K 53%, Se 40%"}, {"frequency_cm-1": 80, "symmetry": "Ag", "relative_intensity": null, "raman_active": true, "kinetic_energy": "K 75%"}, {"frequency_cm-1": 80, "symmetry": "Au (∥ c)", "relative_intensity": 14, "raman_active": false, "kinetic_energy": "K 65%"}, {"frequency_cm-1": 81, "symmetry": "Eu (⊥ c)", "relative_intensity": 11, "raman_active": false, "kinetic_energy": "K 57%, Se 23%, As 17%"}, {"frequency_cm-1": 83, "symmetry": "Eg", "relative_intensity": null, "raman_active": true, "kinetic_energy": "Se 68%, As 20%", "motion": "bends As₃Se₆ groups"}, {"frequency_cm-1": 91, "symmetry": "Ag", "relative_intensity": null, "raman_active": true, "kinetic_energy": "Se 81%, As 19%", "motion": "bends As₃Se₆ groups"}, {"frequency_cm-1": 92, "symmetry": "Eu (⊥ c)", "relative_intensity": 10, "raman_active": false, "kinetic_energy": "Se 61%, As 22%", "motion": "bends As₃Se₆ groups"}, {"frequency_cm-1": 95, "symmetry": "Au (∥ c)", "relative_intensity": 1, "raman_active": false, "kinetic_energy": "Se 60%, K 16%", "motion": "bends As₃Se₆ groups"}, {"frequency_cm-1": 98, "symmetry": "Eg", "relative_intensity": null, "raman_active": true, "kinetic_energy": "Se 58%, K 22%, As 19%", "motion": "bends As₃Se₆ groups"}, {"frequency_cm-1": 106, "symmetry": "Eu (⊥ c)", "relative_intensity": 1, "raman_active": false, "kinetic_energy": "Se 52%, K 32%", "motion": "bends As₃Se₆ groups"}, {"frequency_cm-1": 110, "symmetry": "Au (∥ c)", "relative_intensity": 3, "raman_active": false, "kinetic_energy": "Se 62%, As 31%", "motion": "bends As₃Se₆ groups"}, {"frequency_cm-1": 114, "symmetry": "Eg", "relative_intensity": null, "raman_active": true, "kinetic_energy": "Se 67%, As 27%", "motion": "bends As₃Se₆ groups"}, {"frequency_cm-1": 117, "symmetry": "Ag", "relative_intensity": null, "raman_active": true, "kinetic_energy": "Se 70%, As 27%", "motion": "bends As₃Se₆ groups"}, {"frequency_cm-1": 126, "symmetry": "Eu (⊥ c)", "relative_intensity": 7, "raman_active": false, "kinetic_energy": "Se 58%, K 25%", "motion": "bends As₃Se₆ groups"}, {"frequency_cm-1": 126, "symmetry": "Au (∥ c)", "relative_intensity": 2, "raman_active": false, "kinetic_energy": "Se 78%", "motion": "bends As₃Se₆ groups"}, {"frequency_cm-1": 132, "symmetry": "Ag", "relative_intensity": null, "raman_active": true, "kinetic_energy": "Se 87%", "motion": "bends As₃Se₆ groups"}, {"frequency_cm-1": 133, "symmetry": "Au (∥ c)", "relative_intensity": 8, "raman_active": false, "kinetic_energy": "Se 79%", "motion": "bends As₃Se₆ groups"}, {"frequency_cm-1": 134, "symmetry": "Eu (⊥ c)", "relative_intensity": 92, "raman_active": false, "kinetic_energy": "Se 50%, K 33%", "motion": "stretches Bi–Se"}, {"frequency_cm-1": 137, "symmetry": "Eg", "relative_intensity": null, "raman_active": true, "kinetic_energy": "Se 90%", "motion": "bends As₃Se₆ groups"}, {"frequency_cm-1": 147, "symmetry": "Ag", "relative_intensity": null, "raman_active": true, "kinetic_energy": "Se 96%", "motion": "bends As₃Se₆ groups"}, {"frequency_cm-1": 172, "symmetry": "Au (∥ c)", "relative_intensity": 4, "raman_active": false, "kinetic_energy": "K 63%, Se 24%"}, {"frequency_cm-1": 179, "symmetry": "Ag", "relative_intensity": null, "raman_active": true, "kinetic_energy": "As 58%, Se 42%", "motion": "stretches As–Se antisymmetrically"}, {"frequency_cm-1": 182, "symmetry": "Au (∥ c)", "relative_intensity": 0, "raman_active": false, "kinetic_energy": "As 51%, Se 34%", "motion": "stretches As–Se antisymmetrically"}, {"frequency_cm-1": 200, "symmetry": "Eu (⊥ c)", "relative_intensity": 100, "raman_active": false, "kinetic_energy": "As 51%, Se 48%", "motion": "stretches As–Se"}, {"frequency_cm-1": 201, "symmetry": "Eg", "relative_intensity": null, "raman_active": true, "kinetic_energy": "As 52%, Se 48%", "motion": "stretches As–Se"}, {"frequency_cm-1": 252, "symmetry": "Eu (⊥ c)", "relative_intensity": 46, "raman_active": false, "kinetic_energy": "As 52%, Se 48%", "motion": "stretches As–Se"}, {"frequency_cm-1": 255, "symmetry": "Eg", "relative_intensity": null, "raman_active": true, "kinetic_energy": "As 53%, Se 47%", "motion": "stretches As–Se"}, {"frequency_cm-1": 255, "symmetry": "Ag", "relative_intensity": null, "raman_active": true, "kinetic_energy": "Se 54%, As 46%", "motion": "stretches As–Se symmetrically"}, {"frequency_cm-1": 260, "symmetry": "Au (∥ c)", "relative_intensity": 8, "raman_active": false, "kinetic_energy": "As 50%, Se 49%", "motion": "stretches As–Se symmetrically"}, {"frequency_cm-1": 270, "symmetry": "Eu (⊥ c)", "relative_intensity": 31, "raman_active": false, "kinetic_energy": "As 53%, Se 47%", "motion": "stretches As–Se"}, {"frequency_cm-1": 274, "symmetry": "Eg", "relative_intensity": null, "raman_active": true, "kinetic_energy": "As 53%, Se 47%", "motion": "stretches As–Se"}, {"frequency_cm-1": 283, "symmetry": "Ag", "relative_intensity": null, "raman_active": true, "kinetic_energy": "As 60%, Se 40%", "motion": "stretches As–Se"}, {"frequency_cm-1": 286, "symmetry": "Au (∥ c)", "relative_intensity": 0, "raman_active": false, "kinetic_energy": "As 58%, Se 41%", "motion": "stretches As–Se"}]}, "ground_state": {"method": "r²SCAN+rVV10", "program": "dft", "energy_above_hull_meV_per_atom": 0, "magnetic_order": "none"}, "notes_on_the_results": {"notes": ["The second strongest line, at 134 cm⁻¹, is 92% as strong as the strongest, so a small error could make them change places.", "The Born charges, as means over directions and each element's atoms, are 1.41 for K, 4.88 for Bi, 1.87 for As and −1.69 for Se. A line's dipole needn't follow from the mean Born charges, since their principal values run from 2.69 to 5.98 for Bi, from −0.03 to 3.23 for As and from −3.22 to −0.29 for Se.", "The remaining notes are on the crystal's structure and ground state.", "The ground state's band edges weren't searched for again with spin–orbit coupling, so its gap with that may be too wide."]}, "run_times": {"this_property": ["r²SCAN+rVV10 finite-difference Γ-point phonons with their ground state (22 atoms, 36 k-points): 9.9 min on 16 vCPUs (Intel Xeon).", "r²SCAN DFPT permittivity and Born charges with their ground state (22 atoms, 36 k-points, further k-points of its own for the field's response): 4.2 min on 4 vCPUs (Intel Xeon 6975P-C).", "Together these used 2.9 vCPU-hours."]}}